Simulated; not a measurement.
{"formula": "BiIrSe", "space_group": "P2_13", "property": "band gap", "method": {"name": "HSE06, without phonons or spin–orbit coupling, but for the values that name the coupling", "program": "dft", "known_error": "In our tests on nine compounds of Pd, Pt or Ir without moments, none an oxide, fluoride or chloride, HSE06 missed the measured gap by 0.3 eV on average, either way."}, "notes": ["In our tests on eight semiconductors of Ru or Ir, HSE06's gaps were 0.3 eV wider than measured on average, and r²SCAN's were the nearer in six.", "HSE06's band edges were sought on its k-mesh, at points where the ground state's bands lie at or near their edges, and where its own levels pointed to a narrower gap. So a place that symmetry doesn't fix is usually taken from those bands, and is only rough.", "The change that spin–orbit coupling makes to the gap is from HSE06 made self-consistent with it.", "Coordinates of k are in the reciprocal axes of the conventional cell."], "structure": {"cell": {"a": 6.345}, "sites": [["Bi", "4a", 0.3703, 0.3703, 0.3703], ["Ir", "4a", 0.0132, 0.0132, 0.0132], ["Se", "4a", 0.6208, 0.6208, 0.6208]], "relaxed_in": "r²SCAN", "starting_structure": "a calculated one from the Materials Project"}, "values": {"band_gap_eV": 1.18, "gap_type": "indirect", "valence_top_at": "near k = (0.35, 0, 0.32)", "conduction_bottom_at": "near k = (0.46, 0.46, 0.46)", "least_direct_gap_eV": 1.61, "least_direct_gap_at": "near k = (0.3, 0.03, 0.24)", "band_gap_with_spin_orbit_eV": 1.01, "least_direct_gap_with_spin_orbit_eV": 1.41}, "ground_state": {"method": "r²SCAN", "program": "dft", "energy_above_hull_meV_per_atom": 0, "band_gap_eV": 0.8, "band_gap_with_spin_orbit_eV": 0.64, "magnetic_order": "none"}, "run_times": {"this_property": ["HSE06 single point with band energies, 2 runs (12 atoms): 39 s (3×3×3 k-mesh, bands at 5 k-points) and 58 s (54 k-points, bands at 4 k-points) on 16 vCPUs (AMD EPYC).", "HSE06 single point (12 atoms, 54 k-points): 34 s on 16 vCPUs (AMD EPYC).", "HSE06+SOC single point with band energies (12 atoms, 3×3×3 k-mesh, bands at 5 k-points): 3.2 min on 32 vCPUs (AMD EPYC).", "Together these used 2.3 vCPU-hours."]}}